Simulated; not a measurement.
{"formula": "LaAsOSe2", "space_group": "P4/nmm", "property": "orbital make-up of the electronic states", "method": {"name": "r²SCAN+rVV10, with Löwdin's projections of the states", "program": "our DFT code", "known_error": "In our tests on 61 crystals, our DFT code and VASP agreed within 0.05 eV on a centre and 1 point on a share nine times in ten, but another choice of orbitals often changes a share by 10 to 60% of itself, and typically moves a centre by 0.1 eV, or by 0.3 for an early metal's d and 0.7 for a metal's p."}, "notes": ["Our DFT code projects the states on free atoms' orbitals, made orthogonal by Löwdin's method, and our own script averages over energy, so counts and shares are approximate.", "A shell's centre is the mean energy of the middle 80% of its filled states, over all its element's atoms, and its marks are the means around their 10% and 90% points. Its count includes its share of the bonds, so a formally empty shell has one too.", "What a shell has below the lowest energy that is counted, as in the 2s bands of N, O and F, is left out, so its count can be short.", "Energies are from the valence-band top, and states are counted down to −12 eV, or −17 for As 4s. A shell may have gaps between its marks, so its centre is a mean and needn't be a level. Weight in a distant band can pull a mark far out, and the centre too.", "The shares of the highest filled and the lowest empty state are means over any states that are degenerate with them. Those within 0.3 eV can differ, since a flatter band nearby can outweigh that state.", "The rest of the states lies in shells that aren't named, such as most elements' outer s, or in no orbital, as between the atoms. Most metals' empty p shells aren't projected on, so their neighbours' counts and shares take in part of that weight.", "The d shell of La is wide enough to take in part of the neighbours' states, so its weight in the filled states can be too high.", "The f shell of La is empty in the free atom, so its count is mixed in from other states, and its weight in the filled states depends much on the projection.", "These states are calculated without spin–orbit coupling, which would split Se 4p."], "caution": "The crystal's structure or ground state is in some doubt; see the notes after the results.", "structure": {"origin_choice": 2, "cell": {"a": 3.962, "c": 14.083}, "sites": [["La", "2c", 0.25, 0.25, 0.0909], ["As", "2c", 0.25, 0.25, 0.6302], ["O", "2a", 0.75, 0.25, 0], ["Se", "2c", 0.25, 0.25, 0.3956], ["Se", "2c", 0.25, 0.25, 0.797]], "relaxed_in": "r²SCAN+rVV10", "starting_structure": "a calculated one from the Alexandria database"}, "values": {"filled_shells": {"La 5d": {"electrons_per_atom": 1.3, "centre_eV": -3.13, "lower_mark_eV": -4.2, "upper_mark_eV": -1.5}, "La 4f": {"electrons_per_atom": 0.2, "centre_eV": -2.18, "lower_mark_eV": -3.5, "upper_mark_eV": -0.8}, "As 4s": {"electrons_per_atom": 1.9, "centre_eV": -10.48, "lower_mark_eV": -13.9, "upper_mark_eV": -3.9}, "As 4p": {"electrons_per_atom": 2.4, "centre_eV": -3.47, "lower_mark_eV": -4.9, "upper_mark_eV": -1.6}, "O 2p": {"electrons_per_atom": 4.6, "centre_eV": -2.75, "lower_mark_eV": -3.7, "upper_mark_eV": -1.6}, "Se 4p": {"electrons_per_atom": 4.4, "centre_eV": -2.1, "lower_mark_eV": -4.6, "upper_mark_eV": -0.6}}, "shares_within_0.3_eV_of_the_valence_band_top_percent": {"Se 4p": 78, "As 4s": 8, "As 4p": 7, "O 2p": 3, "La 5d": 1, "La 4f": 1, "the rest": 2}, "shares_within_0.3_eV_of_the_conduction_band_bottom_percent": {"As 4p": 63, "Se 4p": 23, "La 5d": 3, "As 4s": 1, "La 4f": 1, "O 2p": 1, "the rest": 8}, "shares_of_the_highest_filled_state_percent": {"Se 4p": 73, "As 4s": 21, "As 4p": 4, "the rest": 2}, "shares_of_the_lowest_empty_state_percent": {"As 4p": 65, "Se 4p": 24, "La 5d": 7, "La 4f": 2, "O 2p": 1, "the rest": 2}}, "ground_state": {"method": "r²SCAN+rVV10", "program": "our DFT code", "energy_above_hull_meV_per_atom": 62, "magnetic_order": "none"}, "notes_on_the_results": {"notes": ["The remaining notes are on the crystal's structure and ground state.", "In r²SCAN+rVV10, a gap as narrow as this crystal's is often half the real one, or less."]}, "run_times": {"this_property": ["Our DFT code, r²SCAN+rVV10 single point with density of states (10 atoms, 192 k-points, 784-point k-mesh for the density of states): 15 s on 16 vCPUs (AMD EPYC)."]}}